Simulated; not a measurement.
{"formula": "CaCo2SiC", "space_group": "Cmcm", "property": "optical response and colour of a metal", "method": {"name": "r²SCAN", "program": "dft", "known_error": "In our tests on 21 metals, its reflectance near 633 nm missed the measured one by 4 percentage points in the median, but by 19 to 28 in copper, TiN and AuAl₂, and in an earlier test by 38 in VN."}, "notes": ["The spectrum is that of independent particles, without local fields or spin–orbit coupling. The free electrons' damping isn't calculated, but taken as 0.1 eV. The transitions between bands are smeared by 0.1 eV, and their lifetimes, which would smooth peaks and dips, are left out.", "A reflectance is a flat surface's at normal incidence, and the colour is that of its mirror reflection in daylight. They and ε are means over polarisations. The film is free-standing and has that mean ε, and the sunlight is AM1.5G. The sphere is far smaller than the wavelength, and a value for a range is a mean over photon energy. The dip is the lowest clear local minimum from 390 to 750 nm, and its place is only rough.", "The lowest plasmon is taken as the first energy at which ε₁ rises through zero with an ε₂ under 2, or under 5 if that zero is sharp. The strongest peak of energy loss can lie far higher. Over 8 eV ε₁ often grazes zero, so the plasmon can be many eV wide, and another zero could have counted. Its energy hasn't been tested against measurement.", "The remaining notes are on the crystal's structure and ground state.", "r²SCAN puts the magnetic metals Cr, Fe and Co too low in energy beside many of their compounds, so one that has been made can seem unstable, most of all where that element is among its competing phases."], "structure": {"cell": {"a": 3.779, "b": 10.275, "c": 6.653}, "sites": [["Ca", "4c", 0, 0.4484, 0.25], ["Co", "8f", 0, 0.1634, 0.0584], ["Si", "4c", 0, 0.7282, 0.25], ["C", "4a", 0, 0, 0]], "relaxed_in": "r²SCAN", "starting_structure": "a calculated one from the Alexandria database"}, "values": {"unscreened_plasma_energy_of_free_electrons_eV": 3.69, "least_unscreened_plasma_energy_over_polarisations_eV": 3.37, "polarisation_of_plasmon_and_onset": "along b", "lowest_plasmon_eV": 17.51, "interband_onset_eV": null, "reflectance_percent": {"450 nm": 48, "550 nm": 53, "633 nm": 49, "650 nm": 48}, "permittivity_at_633_nm": {"ε1": 7.3, "ε2": 19}, "dip_in_reflectance": {"wavelength_nm": 740, "reflectance_percent": 47}, "interband_ε2": {"0.5 eV": 35, "0.75 eV": 26, "1 eV": 21, "1.25 eV": 19, "1.5 eV": 17, "2 eV": 20, "3 eV": 13, "5 eV": 5.2}, "colour_CIELAB": {"L*": 77, "a*": -3, "b*": 3, "C*": 4}, "sunlight_absorbed_by_an_opaque_piece_percent": 49, "daylight_through_a_10_nm_film_percent": 22, "width_of_hyperbolic_range_eV": 0.0, "absorption_of_a_small_sphere_in_water_um2_per_um3": {"400 to 700 nm": 14, "700 to 1350 nm": 6.3}, "mean_interband_ε2_from_800_to_2500_nm": 23}, "ground_state": {"method": "r²SCAN", "program": "dft", "energy_above_hull_meV_per_atom": 57, "magnetic_order": "none"}, "notes_on_the_results": {"notes": ["The free electrons' plasma energy is 3.69 eV (3.4 along a, 3.8 along b and 3.8 along c). The plasmon is given for light polarised along b, where the crystal conducts best. That polarisation's ε₁ first rises through zero at 1.71 eV, but with an ε₂ of 24 that is too damped to count as a plasmon. The lowest zero that is sharp, or has little loss, is the plasmon at 17.51 eV.", "Up to 8 eV, the mean ε₂ of the transitions between bands has a local peak of 22 at 2.2 eV. For light polarised along b, the ε₂ of the transitions between bands is already over 1 at 0.3 eV, the lowest energy that is looked at, so no onset is given. A clear window, in which it stays under 1 just above the plasmon, is looked for only where the plasmon lies under 5 eV.", "At 633 nm, by axis, ε is 6.2 + 14i along a, 1.8 + 25i along b and 14 + 18i along c. Depending on the polarisation, it reflects 43% along a, 56% along b and 47% along c, a contrast of 13 points.", "The absorption of a small sphere of it in water has no strong, clear peak between 0.5 and 5 eV, but rises to 70 μm² per μm³ by 5 eV. The sphere's plasmon needs ε₁ near −3.5 and a small ε₂.", "From 2.24 eV to 7.01 eV, ε₁ is negative for one polarisation and positive for another, and that is the widest of several such stretches. But to count as hyperbolic it has to be larger in size than ε₂ in both, and no such range is 0.05 eV wide. Within that stretch it comes nearest at 5.16 eV, where ε is 2.0 + 5.6i along a, −3.8 + 4.8i along b and 1.2 + 5.8i along c."]}, "run_times": {"this_property": ["r²SCAN single point with independent-particle optics (10 atoms, 540 k-points, 270-point k-mesh for the optics, 125 bands, k·p interpolation between the k-points): 1.9 min on 4 vCPUs (AMD EPYC)."]}}